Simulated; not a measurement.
{"formula": "VSe2", "space_group": "P2_1/m", "property": "magnetic moments under pressure", "method": {"name": "r²SCAN+rVV10, from cells of slightly less and more volume with the shape and atoms relaxed, at 0 K", "program": "dft", "known_error": "In our tests of r²SCAN on three strongly magnetic metals, the net moment's fall with pressure was within 12% of the measured one in two of them, but three times too small in YFe₂, and in 29 crystals whose d ln m/d ln V was 1 or more, another meta-GGA found no magnetic order in half, and typically differed by a factor of two in the rest."}, "notes": ["Its molecules, chains or layers are only weakly bound to one another, so the modulus, and any slope per GPa, is rough.", "The remaining notes are on the crystal's structure and ground state.", "Without a U, r²SCAN+rVV10 can turn an insulating sulfide or selenide with moments into a metal, as r²SCAN did GaV₄S₈ in our tests, though most such metals had no gap in HSE06 either.", "r²SCAN+rVV10 can give a metal moments that are too large, or that the real one lacks, and can choose the wrong order."], "caution": "Some of these results are doubtful; see the notes after them.", "structure": {"cell": {"a": 5.942, "b": 3.378, "c": 12.575, "beta": 99.25}, "sites": [["V", "2e", 0.2365, 0.25, 0.0019], ["V", "2e", 0.7629, 0.25, 0.502], ["Se", "2e", 0.1281, 0.25, 0.6262], ["Se", "2e", 0.3772, 0.25, 0.3792], ["Se", "2e", 0.5412, 0.25, 0.88], ["Se", "2e", 0.9582, 0.25, 0.127]], "relaxed_in": "r²SCAN+rVV10", "starting_structure": "a calculated one from the Open Quantum Materials Database"}, "values": {"log_moment_slope_with_log_volume": 0.46, "hydrostatic_bulk_modulus_GPa": 33.7}, "measured": ["Measured on VSe2 (1T trigonal, P-3m1): bulk modulus 46.5 GPa (300 K, high-pressure powder x-ray diffraction)."], "ground_state": {"method": "r²SCAN+rVV10", "program": "dft", "energy_above_hull_meV_per_atom": 12, "magnetic_order": "ferromagnetic", "kind_of_order_is_decided_in_this_method": false}, "notes_on_the_results": {"notes": ["With 2% less and more volume (steps of 0.02 in ln V), and the shape and atoms relaxed, in the same magnetic order, the pressure changes by +0.75 and −0.60 GPa, which is a bulk modulus of 33.7 GPa. Each 1% of volume changes a by 0.17%, b by 0.13% and c by 0.68%, and the angles too.", "The integral of the spin density's size, which is 0.60 μB per atom, changes by −0.97% when squeezed and by +0.88% when stretched, so d ln m/d ln V is 0.46. The net moment changes by −0.003 and +0.002 μB per formula unit.", "Its elastic constants didn't settle whether the structure is mechanically stable, and these results are for it with its symmetry kept.", "The remaining notes are on the crystal's structure and ground state.", "The crystal's relaxation began in space group P6_3/mmc with 6 atoms in the primitive cell, and didn't keep that symmetry.", "Another structure of this formula, one built by analogy with a form of TaSe₂, in space group R3m, lies 6 meV per atom below the crystal.", "The magnetic order is undecided, since an order that lay near or below parallel spins in rougher runs has no final run on this structure."]}, "run_times": {"this_property": ["r²SCAN+rVV10 relaxation in a fixed cell, 7 runs (24 atoms, 180 k-points, spin-polarised): from 93 s (1 step) to 6.3 min (5 steps) on 16 vCPUs (Intel Xeon), summing to 27 min."]}}